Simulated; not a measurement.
{"formula": "Mg(HSO4)2", "space_group": "P2_1/c", "property": "lattice thermal conductivity", "of": {"temperature_K": 300}, "method": {"name": "the phonons' Boltzmann equation with three-phonon, four-phonon and isotope scattering, and wave-like tunnelling between branches, on forces from r²SCAN", "program": "The DFT code, phono3py 4.13 and FourPhonon 1.3, with our own scripts for the force constants", "known_error": "In our tests near 300 K, some in PBEsol, crystals that were too anharmonic for this method or had imaginary modes came out at 0.3 to 4 times the measured value."}, "notes": ["An element's sites are numbered in the order in which the structure lists them.", "Wavevectors q are in the reciprocal axes of the conventional cell.", "The remaining notes are on the crystal's structure and ground state.", "The gap in r²SCAN is typically 20 to 30% too narrow, by our tests."], "caution": "Some of these results are doubtful; see the notes after them.", "structure": {"cell": {"a": 4.936, "b": 8.269, "c": 8.075, "beta": 117.33}, "sites": [["Mg", "2a", 0, 0, 0], ["H", "4e", 0.4295, -0.0213, 0.6432], ["S", "4e", 0.3333, 0.1758, 0.772], ["O", "4e", 0.0848, 0.1182, 0.8048], ["O", "4e", 0.2914, 0.1551, 0.2111], ["O", "4e", 0.3217, 0.0831, 0.6004], ["O", "4e", 0.3679, 0.6502, 0.5701]], "relaxed_in": "r²SCAN", "starting_structure": "a measured one from the Crystallography Open Database"}, "values": {"conductivity_W_per_m_K": null}, "ground_state": {"method": "r²SCAN", "program": "dft", "energy_above_hull_meV_per_atom": 0, "magnetic_order": "none"}, "notes_on_the_results": {"notes": ["The conductivity isn't settled, since the calculation gives its phonons a mean width of 13.9% of their frequencies, which is too wide for the method, whose limit is 8%. That width may be the method's error, since the crystal has stiff bonds, with phonons up to 3357 cm⁻¹, and where such bonds swing, as in a molecular ion, this method can overstate four-phonon scattering. Without four-phonon scattering, whose calculated rates are unsure once they are so high, the mean width would be 2.8%. The fitted force constants give no imaginary phonon.", "The solution itself came to 1.67 W/(m K), as a mean over directions. That and the figures below may be far off, and count as no values. In our tests, crystals that were too anharmonic mostly came out at 0.4 to 0.9 times their measured conductivities, but CuI at 4 times. The force constants were fitted to the forces in 70 randomly displaced supercells, with Born charges found by perturbation theory with r²SCAN.", "By direction, the solution came to 1.86 W/(m K) along a, 1.89 along b and 1.34 along c, and its principal values are 1.26, 1.87 and 1.89. The lowest lies 7° from the normal to a and b.", "The heat capacity is 2.11 MJ/(m³ K). In displacements as large as classical thermal motion's, the cubic forces are 14% of the harmonic ones. The strongest bonds set that figure, which says little of a loosely held atom. Over all the modes, most of which carry little heat, the phonons' widths are on average 13.9% of their frequencies, and would be 2.8% without four-phonon scattering. Four-phonon collisions make 47% of the scattering of those that carry the heat.", "Half of the heat is carried by phonons below 53 cm⁻¹, and nine tenths below 158, in a spectrum that reaches 3357 and whose widest gap runs from 1367 to 3289. Half is carried by free paths of over 9.9 nm, in modes that hold 0.57% of the heat capacity. Half is carried by phonons that are faster than 2.7 km/s, and half by those that live longer than 3.6 ps. These medians follow whichever modes still carry the heat, so more scattering can raise them.", "By frequency, 48% of the heat is carried below 50 cm⁻¹, and from there, in steps of 25 cm⁻¹, the shares are 26, 8, 5, 3, 3, 2, 1 and 1%, with 4% above 250. By branch, counted from the lowest at each wavevector, the first 6 carry 25, 30, 20, 2, 3 and 1%, and the other 72 together 19%.", "These are the 8 modes with the largest shares of the heat on this mesh of 225 wavevectors, each with its number of equivalent wavevectors, its frequency, speed and lifetime, and their joint share: branch 3 at q = (1/9, 0, 0), ×2, 44 cm⁻¹, 5.1 km/s, 7.1 ps, 4.3%; branch 2 at q = (1/9, 0, −1/5), ×2, 32 cm⁻¹, 3.4 km/s, 15 ps, 4.1%; branch 3 at q = (0, 1/5, 0), ×2, 54 cm⁻¹, 6.3 km/s, 3.7 ps, 3.4%; branch 2 at q = (0, 1/5, 0), ×2, 28 cm⁻¹, 3.3 km/s, 13 ps, 3.3%; branch 1 at q = (1/9, 0, −1/5), ×2, 28 cm⁻¹, 2.8 km/s, 16 ps, 3.2%; branch 2 at q = (1/9, 0, 0), ×2, 32 cm⁻¹, 3.7 km/s, 10 ps, 3.2%; branch 3 at q = (0, 0, 1/5), ×2, 39 cm⁻¹, 4.1 km/s, 7.8 ps, 3.2%; branch 2 at q = (1/9, 1/5, 0), ×4, 38 cm⁻¹, 3.2 km/s, 7.6 ps, 3.1%. The modes nearest Γ also stand for the longer waves that the mesh misses, so their shares, and those of the lowest frequencies, depend on the mesh. The four-phonon rates are sampled at random, so the lifetime and share of a mode that is scattered mostly that way can be far off.", "It would be 78% higher without four-phonon scattering, the same with one isotope of each element, and the same by relaxation times, which treat every collision as resisting the flow. Tunnelling between modes gives 42% of it, or 0.71 W/(m K), which is left out of the shares of the heat above. Our own correction for the longest sound waves, which phono3py's mesh samples poorly, gives 12% of the conductivity. In grains of 100 nm, whose walls scatter every phonon, it is 1.52 W/(m K), or 91% as much. That includes 0.71 W/(m K) of tunnelling, which was calculated again with the walls' scattering added to the modes' widths. Of the heat in those grains, tunnelling aside, half is carried below 55 cm⁻¹ and nine tenths below 174, and the lowest three branches carry 71%. With tunnelling, the conductivity within such a grain is 1.63 W/(m K) along a, 1.77 along b and 1.19 along c. Tunnelling isn't calculated again for the mean values without four-phonon scattering and with one isotope of each element, but is held at 0.71 W/(m K).", "By the fitted force constants, the lowest optical mode at Γ is 62 cm⁻¹, with 69% of its kinetic energy on O (23% on O1 and 21% on O2) and 31% on S; and the lowest mode of the waves that double the cell, at q = (0, 1/2, 0), is 57 cm⁻¹, with 65% of its kinetic energy on O (23% on O3 and 23% on O1) and 26% on S. A mode can be low because its atoms are heavy, so these shares needn't show which atom is held most loosely.", "At 300 K its phonons are strongly damped. Heat then also shifts their frequencies, which is left out, and can change the value by a third or more. The widths and the four-phonon share may be too high, and the conductivity too low, since the crystal has stiff bonds, with phonons up to 3357 cm⁻¹, and where such bonds swing, as in a molecular ion, this method can overstate four-phonon scattering. Hydrogen's zero-point motion is large, and its effect on the force constants is left out. In our test, r²SCAN gave LiH 1.5 times its measured conductivity, and NaH 3 times a pressed pellet's.", "A separate calculation of its harmonic spectrum, by frozen waves, found no imaginary mode at its own wavevectors."]}, "run_times": {"this_property": ["Drawing of randomly displaced supercells: 2 s on 4 vCPUs (AMD EPYC).", "r²SCAN single point, 74 runs: from 6 s (78 atoms, 6 k-points) to 23 s (130 atoms, 6 k-points) on 16 vCPUs (AMD EPYC), summing to 13 min.", "r²SCAN DFPT permittivity and Born charges with their ground state (26 atoms, 36 k-points, further k-points of its own for the field's response): 15 s on 16 vCPUs (AMD EPYC).", "phono3py and FourPhonon, phonon Boltzmann transport with three-phonon scattering and randomly sampled four-phonon processes, after a fit of force constants to given forces (26 atoms, 225 three-phonon q-points): 10 min on 16 vCPUs (AMD EPYC).", "Together these used 6.3 vCPU-hours."]}}